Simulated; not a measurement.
{"formula": "BaSr4", "space_group": "R-3m", "property": "relaxed structure and formation energy", "method": {"name": "r²SCAN", "program": "dft", "known_error": "On alloys and other crystals with few anions or none in our tests, it missed measured formation enthalpies by 0.05 eV per atom and volumes by 1.5% on average. Its competing phases and elements may have used one too. Put on one zero, their energies agreed within 0.13 meV per atom in nine of ten, but about one magnetic run in fifty ended in another state."}, "notes": ["A learned potential took the relaxation's first steps, and DFT finished it. No distortion of lower symmetry was looked for, except any that an order of spins or orbitals brings, so the crystal may be unstable against one.", "The hull is built from a list of measured and predicted phases of these elements, in the same method. Most of those were relaxed by a learned potential and then loosely by DFT, which in a few left the potential's cell as it was.", "The states at the Fermi level are averaged over about 0.1 eV.", "A label such as Sr1 counts that element's sites, in the structure's order.", "The formation energy is relative to bcc Ba and fcc Sr (ferromagnetic in r²SCAN, unlike the real metal; the moments lower that metal by about 8 meV per Sr atom).", "The relaxed crystal is itself among the listed phases, one from the Materials Project."], "caution": "Some of these results are doubtful; see the notes after them.", "structure": {"cell": {"a": 4.376, "c": 53.49}, "sites": [["Ba", "3a", 0, 0, 0], ["Sr", "6c", 0, 0, 0.1993], ["Sr", "6c", 0, 0, 0.402]], "relaxed_in": "r²SCAN", "before_relaxation": {"source": "a calculated one from the Materials Project", "space_group": "R-3m", "cell": {"a": 4.301, "c": 52.898}, "sites": [["Ba", "3a", 0, 0, 0], ["Sr", "6c", 0, 0, 0.1999], ["Sr", "6c", 0, 0, 0.401]]}}, "values": {"formation_energy_eV_per_atom": -0.012, "energy_above_hull_meV_per_atom": 0, "cohesive_energy_eV_per_atom": 1.86, "band_gap_eV": 0.0, "states_at_fermi_level_per_eV_per_atom": 1.04, "unenhanced_sommerfeld_coefficient_mJ_per_K2_per_mol_of_atoms": 2.46, "density_g_per_cm3": 2.74, "volume_Å3_per_atom": 59.14, "magnetic_order": "antiferromagnetic", "kind_of_order_is_decided_in_this_method": true, "net_moment_μB_per_formula_unit": 0.0, "dimensions_of_bonding": 3, "is_polar": false, "nearest_neighbours_Å": {"Sr–Sr": 4.31, "Ba–Ba": 4.38}, "neighbours": {"Ba": "6 Ba at 4.38 Å and 6 Sr at 4.46 Å [cuboctahedron]", "Sr1": "12 Sr (3 at 4.31, 3 at 4.32 and 6 at 4.38 Å) [cuboctahedron]", "Sr2": "9 Sr (3 at 4.32 and 6 at 4.38 Å) and 3 Ba at 4.46 Å [cuboctahedron]"}, "lowest_mixture_of_other_formulas": [{"formula": "BaSr17", "space_group": "C2/m", "share_of_atoms": 0.822, "formation_energy_eV_per_atom": -0.006, "structure_is_by_analogy": true}, {"formula": "Ba13Sr2", "space_group": "P-1", "share_of_atoms": 0.178, "formation_energy_eV_per_atom": -0.022, "structure_is_from": "Alexandria"}], "energy_above_that_mixture_meV_per_atom": -3}, "notes_on_the_results": {"notes": ["Another structure of this formula, one built by analogy with a form of BaTl₄, in space group C2/m, lies 28 meV per atom above the crystal.", "DFT often gives a metal weak moments that the real one lacks, so this one's may not be real."]}, "run_times": {"relaxation_and_ground_state": ["r²SCAN single point, 5 runs: from 5 s (5 atoms, 128 k-points, light settings) to 82 s (10 atoms, 64 k-points, spin-polarised, light settings) on 4 vCPUs, summing to 2.7 min.", "r²SCAN single point (10 atoms, 64 k-points, spin-polarised, light settings): 3 s on one H100 GPU.", "r²SCAN relaxation (5 atoms, 169 k-points, spin-polarised, 5 steps): 39 s on 4 vCPUs (Intel Xeon 6975P-C).", "r²SCAN relaxation, 2 runs (spin-polarised): 4 s (5 atoms, 361 k-points, 4 steps) and 5 s (10 atoms, 169 k-points, 5 steps) on one H100 GPU.", "r²SCAN relaxation (10 atoms, 169 k-points, spin-polarised, 4 steps): 3.0 min on 16 vCPUs (AMD EPYC).", "r²SCAN single point with band energies (10 atoms, 169 k-points, bands at 63 k-points, spin-polarised): 4 s on one H100 GPU.", "Together these used 61 vCPU-minutes and 16 s of an H100."]}}